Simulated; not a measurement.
{"formula": "Ag2InAlSe4", "space_group": "I-4", "property": "refractive index and optical absorption", "method": {"name": "r²SCAN+rVV10 by independent particles, moved to HSE06's gap, without excitons, local fields, phonons or spin–orbit coupling", "program": "dft", "known_error": "In our tests on 54 crystals with direct gaps over 1.2 eV, it missed the refractive index measured below the gap by 3% on average, while Abbe numbers were about a quarter too high, and absorption near the edge was often only half the measured."}, "notes": ["The onsets share the error of HSE06's gap. In our tests on 80 compounds of Cu or Ag, HSE06 missed the measured gap by 0.35 eV on average, and was usually too narrow.", "The remaining notes are on the crystal's structure and ground state.", "r²SCAN+rVV10 puts Cu's and Ag's filled d levels too high, so such a compound's gap is typically 0.6 to 1.1 eV too narrow, and can close."], "caution": "Some of these results are doubtful; see the notes after them.", "structure": {"cell": {"a": 6.049, "c": 11.323}, "sites": [["Ag", "2a", 0, 0, 0], ["Ag", "2c", 0, 0.5, 0.25], ["In", "2b", 0, 0, 0.5], ["Al", "2d", 0, 0.5, 0.75], ["Se", "8g", 0.2292, 0.2652, 0.632]], "relaxed_in": "r²SCAN+rVV10", "starting_structure": "a calculated one from the Materials Project"}, "values": {"refractive_index_at_long_wavelengths": 2.57, "electronic_permittivity": 6.61, "refractive_index_at_589_nm": 2.85, "refractive_index_at_589_nm_by_polarisation": {"across c": 2.88, "along c": 2.79}, "birefringence_at_long_wavelengths": 0.033, "birefringence_at_589_nm": 0.091, "abbe_number": null, "onset_of_direct_absorption_at_1_per_μm_eV": 1.74, "onset_above_band_gap_eV": 0.13, "onset_of_direct_absorption_at_10_per_μm_eV": 2.9, "direct_absorption_at_589_nm_per_μm": 4.5, "efficiency_of_an_ideal_solar_cell_0.5_μm_thick_by_direct_absorption_percent": 26.7}, "ground_state": {"method": "r²SCAN+rVV10", "program": "dft", "energy_above_hull_meV_per_atom": 1, "magnetic_order": "none"}, "notes_on_the_results": {"notes": ["Every transition is moved up by 0.58 eV, which makes the least direct gap 1.61 eV, as in HSE06. That is also its band gap.", "The transition across r²SCAN+rVV10's least direct gap, at Γ, is allowed: its Kane energy 2|p|²/m is 2.3 eV, as a mean over polarisations (0.00 across c and 7.0 along c).", "Some polarisation reaches 1 per μm at 1.63 eV, and at 1.80 eV all of them do, a spread of 0.17 eV. By axis, it is first reached at 1.80 eV across c and 1.63 eV along c.", "Up to 9 eV, the mean ε₂, smoothed, has peaks of 6.3 at 3.4 eV, 8.3 at 5.5 eV and 7.9 at 6.4 eV.", "Light of 589 nm lies above the direct gap, so the index there is the real part of a complex one, which we haven't tested and which can change fast with the wavelength. The mean index rises by 0.0329 from 656 to 486 nm, for an Abbe number of 56.3, which doesn't count, since the crystal absorbs at or near those wavelengths.", "Sunlight (AM1.5G) offers 25.2 mA/cm² above the band gap of 1.61 eV, of which a film 500 nm thick on a mirror, with no reflection at its front, absorbs 22.2. With only the radiative loss of a perfect absorber with that gap, a film's efficiency would be 26.7%."]}, "run_times": {"this_property": ["HSE06 single point with band energies (8 atoms, 75 k-points, bands at 2 k-points): 51 s on 16 vCPUs (AMD EPYC).", "r²SCAN+rVV10 single point with independent-particle optics, 2 runs (8 atoms, 75 k-points): 26 s (1 k-point for the optics, 13 empty bands) and 2.4 min (38 empty bands) on 4 vCPUs (AMD EPYC).", "Together these used 25 vCPU-minutes."]}}